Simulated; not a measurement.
{"formula": "LuCoC2", "space_group": "Amm2", "property": "sound speeds, the Debye temperature, and rough estimates of the thermal conductivity", "method": {"name": "Christoffel's equation for sound, starting from the crystal as relaxed in PBEsol", "program": "dft", "run_in": "PBEsol", "by_quantity": ["Debye temperature, longitudinal speed of sound, transverse speed of sound: PBEsol, from the elastic constants"], "in_general": "The elastic constants, from strained cells in the ground state's own method, give the speeds and the Debye temperature. Cahill's model gives the conductivity of a glass, and Slack's formula a rough one for the crystal, with no scattering calculated and the anharmonicity guessed from Poisson's ratio. In our test on 51 measured crystals, with r²SCAN's elastic constants, Slack's was typically off by a factor of 2.6, either way. The ground state's own program gives the stresses. Our own scripts fit the elastic constants to them, and apply the published formulas."}, "values": {"longitudinal_sound_speed_of_a_polycrystal_in_km/s": 5.9, "shear_sound_speed_of_a_polycrystal_in_km/s": 3.36, "Debye_mean_of_the_sound_speeds_in_km/s": 3.7, "highest_sound_speed_in_any_direction_in_km/s": 7.0, "lowest_sound_speed_in_any_direction_in_km/s": 3.06, "acoustic_impedance_of_a_polycrystal_in_MRayl": 57.2, "Debye_temperature_from_the_elastic_constants_in_K": 494, "least_lattice_thermal_conductivity_at_300_K_by_Cahill's_model_in_W/(m_K)": 1.2, "lattice_thermal_conductivity_at_300_K_by_Slack's_formula_in_W/(m_K)": null}, "structure": {"cell": {"a": 3.395, "b": 4.443, "c": 5.86}, "sites": [["Lu", "2a", 0, 0, 0], ["Co", "2b", 0.5, 0, 0.3837], ["C", "4e", 0.5, 0.1554, 0.6947]], "relaxed_in": "PBEsol", "starting_structure": "a calculated one from the Materials Project"}, "notes_on_the_results": {"notes": ["Sound, from the elastic constants by the DFT code's PBEsol: in a polycrystal 5.90 km/s lengthwise and 3.36 in shear, from a bulk modulus of 192 GPa, a shear modulus of 110 GPa and a density of 9.69 g/cm³. Its acoustic impedance is 57.2 MRayl.", "The three waves' speeds in km/s are 4.90, 3.15 and 3.10 along a; 6.90, 3.94 and 3.10 along b; 6.24, 3.94 and 3.15 along c. Over all directions they range from 3.06 to 7.00.", "Debye temperature: 494 K, from a mean speed of 3.70 km/s, which is over the single crystal's directions and weights the slowest waves most.", "Cahill's model gives 1.20 W/(m K) at 300 K for the conductivity that its lattice would have as a glass, which is roughly the least that it could have.", "In PBEsol it is a metal, whose electrons carry and scatter heat, so Slack's estimate is left out."]}, "run_times": {"this_calculation": ["PBEsol relaxation in a fixed cell for the elastic constants, 6 runs (4 atoms, 8,800 k-points, 5 steps): 94 s to 2.2 min each on 16 vCPUs (AMD EPYC), summing to 11 min."]}}